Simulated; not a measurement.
{"formula": "ScPO4·2H2O", "space_group": "P2_1/c", "property": "relaxed structure and formation energy", "method": {"name": "r²SCAN", "program": "dft", "known_error": "On oxides and halides in our tests, it missed measured formation enthalpies by 0.07 eV per atom and volumes by 1% on average. Its competing phases and elements may have used any of our builds. Put on one zero, their energies agreed within 0.13 meV per atom in nine of ten, but about one magnetic run in fifty ended in another state."}, "notes": ["The hull is built from a list of measured and predicted phases of these elements, in the same method. Most of those were relaxed by a learned potential and then loosely by DFT, which in a few left the potential's cell as it was.", "In our tests the cohesive energies of 22 transition metals missed by 0.4 eV per atom on average, and a compound carries its elements' errors in proportion.", "The formation energy leaves out zero-point energy, which matters with so much hydrogen.", "A label such as H1 counts that element's sites, in the structure's order.", "Our list of phases has no other structure of this formula, so none was compared.", "The gap in r²SCAN is typically 20 to 30% too narrow, by our tests."], "values": {"formation_energy_eV_per_atom": -2.101, "energy_above_hull_meV_per_atom": 3, "cohesive_energy_eV_per_atom": 4.92, "band_gap_eV": 5.6, "gap_is_direct": true, "least_direct_gap_eV": 5.6, "density_g_per_cm3": 2.35, "volume_Å3_per_atom": 10.36, "magnetic_order": "none", "dimensions_of_bonding": 3, "is_polar": false, "nearest_neighbours_Å": {"H–O": 0.97, "P–O": 1.54, "Sc–O": 2.06}, "neighbours": {"Sc": "6 O at 2.06 to 2.16 Å [ScO₆ octahedron, angles 84 to 96°]", "H1": "1 O at 0.99 Å, facing 1 O at 1.67 Å (O–H···O 163°)", "H2, H3 and H4": "1 O at 0.97 to 0.98 Å, facing 1 O at 1.78 to 1.87 Å (O–H···O 157 to 167°)", "P": "4 O at 1.54 Å", "O1, O2, O4 and O6": "1 P at 1.54 Å and 1 Sc at 2.06 to 2.09 Å (P–O–Sc 141 to 147°)", "O3 and O5": "2 H at 0.97 to 0.99 Å (106 to 107° apart) and 1 Sc at 2.14 to 2.16 Å"}, "lowest_mixture_of_other_formulas": [{"formula": "H2O", "space_group": "Cmc2_1", "share_of_atoms": 0.5, "formation_energy_eV_per_atom": -1.045, "structure_is_from": "the Materials Project"}, {"formula": "ScPO4", "space_group": "I4_1/amd", "share_of_atoms": 0.5, "formation_energy_eV_per_atom": -3.164, "structure_is_from": "the Materials Project"}], "energy_above_that_mixture_meV_per_atom": 3}, "measured": ["Measured at an unlisted temperature: a = 5.426 Å, b = 10.203 Å, c = 10.389 Å and β = 120.98° (Yang et al., Acta Crystallographica C, 2007; COD 2016184). The relaxed volume is 0.8% larger. In the measured cell, the relaxed fractional coordinates put every atom but H within 0.30 Å of its measured place, and every H within 0.38 Å. A measured place of H is often rough, above all where it was found with X-rays, which hardly see H and put it too near the atom that it is bonded to.", "Measured: density 2.344 g/cm³ (kolbeckite, calculated from X-ray cell).", "Measured: density 2.35 g/cm³ (kolbeckite, measured specific gravity).", "Measured: formation enthalpy -2421 kJ/mol for ScPO4(H2O)2 (298 K).", "Measured: formation enthalpy -2421 kJ/mol for ScPO4(H2O)2, or -2.091 eV/atom (298 K).", "Measured: volume 10.27 Å³/atom (293 K, diffraction)."], "structure": {"cell": {"a": 5.423, "b": 10.295, "c": 10.239, "beta": 119.6}, "sites": [["Sc", "4e", 0.1201, 0.1733, 0.2047], ["H", "4e", 0.0959, 0.0435, 0.7543], ["H", "4e", 0.3607, 0.1616, 0.5248], ["H", "4e", 0.3599, 0.5454, 0.2899], ["H", "4e", 0.412, 0.6897, 0.0226], ["P", "4e", 0.269, 0.6457, 0.6792], ["O", "4e", 0.0783, 0.6777, 0.747], ["O", "4e", 0.1454, 0.7046, 0.5212], ["O", "4e", 0.1601, 0.5475, 0.2639], ["O", "4e", 0.2935, 0.497, 0.6735], ["O", "4e", 0.4023, 0.1495, 0.4432], ["O", "4e", 0.4347, 0.2046, 0.7188]], "relaxed_in": "r²SCAN", "before_relaxation": {"source": "a measured one from the Crystallography Open Database", "space_group": "P2_1/c", "cell": {"a": 5.426, "b": 10.203, "c": 10.389, "beta": 120.98}, "sites": [["Sc", "4e", 0.1138, 0.1662, 0.202], ["H", "4e", 0.124, 0.031, 0.778], ["H", "4e", 0.321, 0.158, 0.502], ["H", "4e", 0.328, 0.535, 0.289], ["H", "4e", 0.485, 0.676, 0.033], ["P", "4e", 0.2659, 0.6536, 0.6794], ["O", "4e", 0.0827, 0.6873, 0.7483], ["O", "4e", 0.1264, 0.7064, 0.5202], ["O", "4e", 0.192, 0.5391, 0.2955], ["O", "4e", 0.2952, 0.5043, 0.6816], ["O", "4e", 0.3715, 0.1337, 0.4438], ["O", "4e", 0.4378, 0.2153, 0.7247]]}}, "notes_on_the_results": {"notes": ["DFT reaches this structure both by itself and after a learned potential has taken the relaxation's first steps. No distortion of lower symmetry was looked for, except any that an order of spins or orbitals brings, so the crystal may be unstable against one.", "Through its 6 O, Sc shares corners with 4 P. Through its 4 O, P shares corners with 4 Sc.", "The formation energy is relative to hcp Sc (ferromagnetic in r²SCAN, unlike the real metal; the moments lower that metal by about 40 meV per Sc atom), H₂ molecules, black P (measured enthalpies usually start from red P or else from white P, which lies higher) and O₂ molecules.", "The relaxed crystal is itself among the listed phases, one from the Materials Project, and the Materials Project or the COD lists a sample in its space group.", "No moments survive from a start with parallel spins.", "The band gap is direct, at Γ."]}, "run_times": {"relaxation_and_ground_state": ["The learned potential PET-MAD, first guess at the structure, which DFT may not use (48 atoms): 20 s on 4 vCPUs (AMD EPYC).", "r²SCAN single point, 3 runs (48 atoms): from 10 s to 19 s (both of those: 24 k-points, spin-polarised) on 16 vCPUs (AMD EPYC), summing to 43 s.", "r²SCAN relaxation, 2 runs (48 atoms): 16 s (24 k-points, 6 steps) and 22 s (12 k-points, 10 steps) on 16 vCPUs (AMD EPYC).", "r²SCAN single point with band energies, 2 runs (48 atoms, 24 k-points): 11 s (bands at 5 k-points) and 26 s (bands at 74 k-points) on 16 vCPUs (AMD EPYC).", "Together these used 33 vCPU-minutes."]}}